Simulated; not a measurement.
{"material": "Cd(0001) on Ti-ended Ti₂GaC(0001) (211 MAX structure)", "family": "metal films on conducting carbides and nitrides", "design": {"metal": "Cd(0001)", "substrate": "Ti2GaC(0001):Ti"}, "interface": "Cd(0001) on Ti-ended Ti₂GaC(0001) (211 MAX structure)", "metal_structure": "hcp", "model": "A clean film on a clean face, at 0 K. It is strained to a common cell with at least six of its atoms to a layer, and never to a smaller one or a multiple of that, even where the two lattices match, so it usually meets the face at many different sites. The work of adhesion is the work to part them, or twice the metal's surface energy if that is less. The contact angle follows from it by the Young–Dupré equation.", "method": "r²SCAN+rVV10 with PAW at 450 eV, in the DFT code. The learned potential PET-MAD searched for the face's reconstruction and the film's placing, and DFT relaxed the lowest that it found, with the ceramic's lower half held and the film's outer layers rigid. There is no dipole correction. Each material's crystal and surface energy, and an insulator's band edges, were calculated once beforehand, and aren't among this design's timed runs.", "check_against_measurements": {"summary": "The work of adhesion was compared with published wetting, mostly read at second hand (Samsonov 1980, Xiao 1996, Nicholas 1998, Frage 2002, and others). Nearly all is of liquid drops, whose works were divided by 0.78, the median ratio of the liquids' measured tensions to the calculated surface energies. Only six pairs on these crystals were scored, too few for a verdict. Changes between Ag, Cu, Co and Ni on TiN were 0.89 J/m² off, against 1.68 for predicting none. The one change of substrate was 2.7 J/m² off, against a single doubtful angle for Co on ZrN, so the least change is supported only for a change of metal. On TiN and TiC, Ag, Cu, Co and Sn came out 0.5 to 1.2 J/m² too high. Pairs that reacted in the laboratory or were disputed were left out, though some are allowed here, such as Co on TiC. The angle was not scored, and the height is unchecked. Those six are all on the rock salt structure. Two that were found later, Cu on Mo₂C and Ag on Ti₂SnC, were missed by 0.1 and 0.2 J/m². The second was calculated to wet fully, so its value is just twice silver's surface energy. The other structures are unchecked, as are films of Sb, Bi and compounds.", "properties": {"work of adhesion": {"bar": "missed, with an error in a change of 1.30 J/m² where at most 0.45 was allowed, on 4 independent changes where 8 were needed", "least_change_taken_as_resolved": "1.5 J/m²"}}}, "warnings": ["This face's ending names its highest atoms, or an ionic crystal's highest cation, which needn't make up its whole outer plane."], "caution": "Some of these results are doubtful; see the notes after them.", "work_of_adhesion_J_per_m2": 0.92, "work_to_part_J_per_m2": 3.1, "work_to_part_before_sides_relax_J_per_m2": 3.27, "work_to_part_by_PET_MAD_J_per_m2": 2.84, "given_back_as_sides_relax_J_per_m2": {"film": 0.16, "ceramic": 0.0}, "contact_angle_degrees": 0, "metal_surface_energy_J_per_m2": 0.46, "ceramic_surface_energy_mean_of_both_faces_J_per_m2": 2.48, "first_layer_above_highest_ceramic_atom_angstrom": 2.42, "first_layer_to_nearest_ceramic_atom": {"Cd–Ti": {"least_angstrom": 2.94, "mean_angstrom": 2.98, "film_atoms": 7, "film_atoms_near_the_least": 7, "near_means_within_angstrom": 0.35}, "Cd–C": {"least_angstrom": 3.89, "mean_angstrom": 3.94, "film_atoms": 7, "film_atoms_near_the_least": 7, "near_means_within_angstrom": 0.35}, "Cd–Ga": {"least_angstrom": 7.04, "mean_angstrom": 7.09, "film_atoms": 7, "film_atoms_near_the_least": 7, "near_means_within_angstrom": 0.35}}, "in_the_top_angstrom_of_a_cell_of_the_bare_face": "1 Ti", "area_angstrom2": 56.8, "film_principal_strains": [0.0311, 0.0311], "angle_as_laid_between_film_shortest_in_plane_bond_and_face_shortest_repeat_degrees": 21.8, "k_mesh": [4, 4, 1], "crystals": ["Ti₂GaC is indexed in P63/mmc, with a = 3.061 Å, c = 13.313 Å, as DFT relaxed it. It started from the Materials Project's entry mp-12537, which PET-MAD relaxed first."], "structure_relaxed_by_PET_MAD": {"cell_angstrom": [[-7.653, 2.651, 0.0], [-6.122, -5.302, 0.0], [0.0, 0.0, 32.6]], "elements": ["Ti", "Ti", "Ti", "Ti", "Ti", "Ti", "Ti", "C", "C", "C", "C", "C", "C", "C", "Ti", "Ti", "Ti", "Ti", "Ti", "Ti", "Ti", "Ga", "Ga", "Ga", "Ga", "Ga", "Ga", "Ga", "Ti", "Ti", "Ti", "Ti", "Ti", "Ti", "Ti", "C", "C", "C", "C", "C", "C", "C", "Ti", "Ti", "Ti", "Ti", "Ti", "Ti", "Ti", "Ga", "Ga", "Ga", "Ga", "Ga", "Ga", "Ga", "Cd", "Cd", "Cd", "Cd", "Cd", "Cd", "Cd", "Cd", "Cd", "Cd", "Cd", "Cd", "Cd", "Cd", "Cd", "Cd", "Cd", "Cd", "Cd", "Cd", "Cd", "Cd", "Cd", "Cd", "Cd", "Cd", "Cd", "Cd"], "positions_angstrom": [[-9.189, -3.535, 16.583], [-7.661, -0.884, 16.578], [-6.125, -3.541, 16.583], [-4.604, -0.89, 16.581], [-10.717, -0.882, 16.585], [-1.543, -0.88, 16.583], [-6.126, 1.765, 16.575], [-10.717, -2.652, 15.457], [-9.189, 0.001, 15.456], [-7.657, -2.655, 15.458], [-6.129, -0.003, 15.453], [-4.597, -2.655, 15.457], [-3.07, -0.001, 15.458], [-6.128, -5.306, 15.456], [-4.597, 0.882, 14.304], [-9.188, -1.768, 14.305], [-7.659, -4.42, 14.306], [-6.128, -1.772, 14.304], [-12.248, -1.77, 14.305], [-3.068, -1.768, 14.305], [-7.66, 0.883, 14.304], [-9.186, -3.533, 12.122], [-7.655, -0.883, 12.122], [-6.126, -3.534, 12.122], [-4.597, -0.882, 12.122], [-10.718, -0.882, 12.122], [-1.534, -0.88, 12.122], [-6.126, 1.769, 12.121], [-4.592, 0.884, 9.931], [-9.184, -1.767, 9.931], [-7.653, -4.418, 9.931], [-6.122, -1.767, 9.931], [-12.245, -1.767, 9.931], [-3.061, -1.767, 9.931], [-7.653, 0.884, 9.931], [-10.714, -2.651, 8.8], [-9.183, 0.0, 8.8], [-7.653, -2.651, 8.8], [-6.122, 0.0, 8.8], [-4.592, -2.651, 8.8], [-3.061, 0.0, 8.8], [-6.122, -5.302, 8.8], [-9.183, -3.534, 7.637], [-7.652, -0.883, 7.637], [-6.122, -3.534, 7.637], [-4.591, -0.883, 7.637], [-10.714, -0.883, 7.637], [-1.53, -0.883, 7.637], [-6.122, 1.768, 7.637], [-4.593, 0.884, 5.5], [-9.184, -1.767, 5.5], [-7.654, -4.418, 5.5], [-6.123, -1.767, 5.5], [-12.246, -1.767, 5.5], [-3.062, -1.767, 5.5], [-7.654, 0.884, 5.5], [-16.865, 0.897, 19.03], [-13.789, -4.39, 18.972], [-15.274, -1.744, 19.033], [-16.866, -4.414, 19.026], [-18.363, -1.832, 19.0], [-12.191, -1.788, 19.013], [-19.946, -4.422, 19.016], [-10.437, -0.627, 21.619], [-13.325, -1.748, 21.686], [-15.616, 0.134, 21.624], [-16.09, -2.928, 21.634], [-18.525, -0.898, 21.72], [-18.864, -3.945, 21.678], [-13.666, -4.833, 21.799], [-17.405, 0.411, 24.315], [-12.595, -3.376, 24.315], [-15.0, -1.483, 24.315], [-15.437, -4.513, 24.315], [-17.842, -2.619, 24.315], [-12.157, -0.347, 24.315], [-20.685, -3.755, 24.315], [-10.408, -0.599, 27.1], [-13.251, -1.735, 27.1], [-15.656, 0.158, 27.1], [-16.093, -2.872, 27.1], [-18.498, -0.978, 27.1], [-18.936, -4.008, 27.1], [-13.688, -4.765, 27.1]]}, "structure_relaxed_by_DFT": {"cell_angstrom": [[-7.653, 2.651, 0.0], [-6.122, -5.302, 0.0], [0.0, 0.0, 32.6]], "elements": ["Ti", "Ti", "Ti", "Ti", "Ti", "Ti", "Ti", "C", "C", "C", "C", "C", "C", "C", "Ti", "Ti", "Ti", "Ti", "Ti", "Ti", "Ti", "Ga", "Ga", "Ga", "Ga", "Ga", "Ga", "Ga", "Ti", "Ti", "Ti", "Ti", "Ti", "Ti", "Ti", "C", "C", "C", "C", "C", "C", "C", "Ti", "Ti", "Ti", "Ti", "Ti", "Ti", "Ti", "Ga", "Ga", "Ga", "Ga", "Ga", "Ga", "Ga", "Cd", "Cd", "Cd", "Cd", "Cd", "Cd", "Cd", "Cd", "Cd", "Cd", "Cd", "Cd", "Cd", "Cd", "Cd", "Cd", "Cd", "Cd", "Cd", "Cd", "Cd", "Cd", "Cd", "Cd", "Cd", "Cd", "Cd", "Cd"], "positions_angstrom": [[-9.186, -3.534, 16.592], [-7.662, -0.88, 16.583], [-6.121, -3.54, 16.591], [-4.605, -0.892, 16.583], [-10.712, -0.878, 16.586], [-1.543, -0.872, 16.586], [-6.12, 1.767, 16.578], [-10.714, -2.649, 15.467], [-9.188, 0.007, 15.466], [-7.656, -2.651, 15.473], [-6.128, 0.001, 15.463], [-4.596, -2.653, 15.464], [-3.07, 0.002, 15.469], [-6.125, -5.301, 15.466], [-4.594, 0.884, 14.312], [-9.186, -1.766, 14.314], [-7.657, -4.416, 14.315], [-6.128, -1.769, 14.312], [-12.246, -1.767, 14.312], [-3.066, -1.765, 14.312], [-7.658, 0.887, 14.312], [-9.186, -3.533, 12.129], [-7.657, -0.882, 12.128], [-6.127, -3.536, 12.129], [-4.595, -0.882, 12.128], [-10.712, -0.884, 12.128], [-1.534, -0.882, 12.128], [-6.126, 1.766, 12.128], [-4.592, 0.884, 9.931], [-9.184, -1.767, 9.931], [-7.653, -4.418, 9.931], [-6.122, -1.767, 9.931], [-12.245, -1.767, 9.931], [-3.061, -1.767, 9.931], [-7.653, 0.884, 9.931], [-10.714, -2.651, 8.8], [-9.183, 0.0, 8.8], [-7.653, -2.651, 8.8], [-6.122, 0.0, 8.8], [-4.592, -2.651, 8.8], [-3.061, 0.0, 8.8], [-6.122, -5.302, 8.8], [-9.183, -3.534, 7.637], [-7.652, -0.883, 7.637], [-6.122, -3.534, 7.637], [-4.591, -0.883, 7.637], [-10.714, -0.883, 7.637], [-1.53, -0.883, 7.637], [-6.122, 1.768, 7.637], [-4.593, 0.884, 5.5], [-9.184, -1.767, 5.5], [-7.654, -4.418, 5.5], [-6.123, -1.767, 5.5], [-12.246, -1.767, 5.5], [-3.062, -1.767, 5.5], [-7.654, 0.884, 5.5], [-16.877, 0.896, 19.026], [-13.793, -4.373, 18.956], [-15.268, -1.738, 19.047], [-16.859, -4.41, 19.026], [-18.366, -1.847, 18.996], [-12.185, -1.774, 19.008], [-19.958, -4.414, 19.014], [-10.441, -0.638, 21.598], [-13.327, -1.724, 21.661], [-15.625, 0.135, 21.603], [-16.064, -2.933, 21.634], [-18.537, -0.899, 21.696], [-18.84, -3.934, 21.638], [-13.661, -4.847, 21.754], [-17.401, 0.407, 24.215], [-12.591, -3.381, 24.215], [-14.996, -1.487, 24.215], [-15.433, -4.517, 24.215], [-17.838, -2.623, 24.215], [-12.153, -0.351, 24.215], [-20.681, -3.759, 24.215], [-10.404, -0.603, 27.0], [-13.247, -1.74, 27.0], [-15.652, 0.154, 27.0], [-16.089, -2.876, 27.0], [-18.494, -0.982, 27.0], [-18.932, -4.012, 27.0], [-13.684, -4.769, 27.0]]}, "work_of_adhesion_is_capped": "The calculated work to part is larger than the metal's own work of cohesion, so the work of adhesion is the latter. The work to part is the interface's, and a margin of under about 0.1 J/m² doesn't settle which would break first.", "notes_on_the_results": {"known_limit": "The work to part is the strained film's, while the metal's surface energy is the unstrained one. The contact angle, the cap on the work of adhesion and any interface energy therefore mix the two, and may be biased where the strain changes the film's area by over 5%, as it does in this cell. The size of that bias wasn't calculated. ", "warnings": ["The first layer's atoms have moved sideways against one another by 1.1 Å in rms, so that layer has turned or rearranged under the rest of the film, and the results are for that structure. In PET-MAD this placing takes 2.84 J/m² to part, against a median of 2.84 for all 16.", "Relaxed from where they part, the two sides would give 3.21 J/m². The work to part is less, since a side lies lower when it's relaxed as it was first made."]}, "run_times": ["search of a film's placings with PET-MAD (84 atoms): 52 s on 16 vCPUs (AMD EPYC).", "r²SCAN+rVV10 relaxation of a slab, 5 runs (28 to 84 atoms): 69 to 231 s each on 16 vCPUs (AMD EPYC, Intel Xeon)."]}